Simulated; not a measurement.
{"formula": "Ba3CaBi2O9", "space_group": "Immm", "property": "electric field gradients and quadrupole couplings", "method": {"name": "r²SCAN", "program": "dft", "known_error": "In our tests on 74 crystals, 83 quadrupole couplings of various elements lay typically 10% from the measured ones, and within 25% four times in five, though small ones can be far off."}, "notes": ["The gradients are for atoms at rest. Vzz is the tensor's principal value of largest size. A coupling is the size of eQVzz/h, for the isotope's tabulated quadrupole moment Q (Stone, IAEA, INDC(NDS)-0833, 2021, and for Bi arXiv:2503.19488). A site's number counts its element's sites in the structure's order. The gradients are calculated with harder PAW data than usual, which can change the gradients at elements other than Bi by about a tenth.", "Spin–orbit coupling is left out, which can move the gradients at and beside Bi. In our tests it moved some heavy elements' by next to nothing, and Bi's in Bi₂Se₃ by over half."], "structure": {"cell": {"a": 6.078, "b": 8.56, "c": 18.268}, "sites": [["Ba", "4g", 0, 0.2411, 0], ["Ba", "8l", 0, 0.2528, 0.3316], ["Ca", "4i", 0, 0, 0.1666], ["Bi", "2b", 0, 0.5, 0.5], ["Bi", "2c", 0.5, 0.5, 0], ["Bi", "4j", 0.5, 0, 0.3332], ["O", "4h", 0, 0.2444, 0.5], ["O", "8l", 0, 0.2631, 0.1591], ["O", "8m", 0.2452, 0, 0.4193], ["O", "8m", 0.2555, 0, 0.2555], ["O", "8m", 0.2624, 0, 0.0793]], "relaxed_in": "r²SCAN", "starting_structure": "a calculated one from the Materials Project"}, "values": {"sites": {"Ba1": {"Vzz_1e21_V_per_m2": -4.82, "asymmetry": 0.02, "isotope": "137Ba", "quadrupole_coupling_size_MHz": 27.5, "highest_NQR_line_MHz": 13.7}, "Ba2": {"Vzz_1e21_V_per_m2": 2.86, "asymmetry": 0.46, "isotope": "137Ba", "quadrupole_coupling_size_MHz": 16.3, "highest_NQR_line_MHz": 8.43}, "Ca": {"Vzz_1e21_V_per_m2": 0.71, "asymmetry": 0.7, "isotope": "43Ca", "quadrupole_coupling_size_MHz": 0.701, "highest_NQR_line_MHz": 0.142}, "Bi1": {"Vzz_1e21_V_per_m2": 59.0, "asymmetry": 0.0, "Vzz_axis": "along b (towards a neighbouring O)", "isotope": "209Bi", "quadrupole_coupling_size_MHz": 602, "highest_NQR_line_MHz": 100}, "Bi2": {"Vzz_1e21_V_per_m2": 1.29, "asymmetry": 0.47, "Vzz_axis": "along c", "isotope": "209Bi", "quadrupole_coupling_size_MHz": 13.2, "highest_NQR_line_MHz": 2.16}, "Bi3": {"Vzz_1e21_V_per_m2": -28.4, "asymmetry": 0.38, "Vzz_axis": "along b (towards a neighbouring O)", "isotope": "209Bi", "quadrupole_coupling_size_MHz": 290, "highest_NQR_line_MHz": 47.8}, "O1": {"Vzz_1e21_V_per_m2": 13.1, "asymmetry": 0.02, "isotope": "17O", "quadrupole_coupling_size_MHz": 8.12, "highest_NQR_line_MHz": 2.44}, "O2": {"Vzz_1e21_V_per_m2": 11.3, "asymmetry": 0.01, "isotope": "17O", "quadrupole_coupling_size_MHz": 7.02, "highest_NQR_line_MHz": 2.11}, "O3": {"Vzz_1e21_V_per_m2": 13.8, "asymmetry": 0.05, "isotope": "17O", "quadrupole_coupling_size_MHz": 8.55, "highest_NQR_line_MHz": 2.56}, "O4": {"Vzz_1e21_V_per_m2": 8.11, "asymmetry": 0.03, "isotope": "17O", "quadrupole_coupling_size_MHz": 5.02, "highest_NQR_line_MHz": 1.51}, "O5": {"Vzz_1e21_V_per_m2": 9.7, "asymmetry": 0.1, "isotope": "17O", "quadrupole_coupling_size_MHz": 6.0, "highest_NQR_line_MHz": 1.8}}}, "ground_state": {"method": "r²SCAN", "program": "dft", "energy_above_hull_meV_per_atom": 0, "magnetic_order": "none"}, "notes_on_the_results": {"notes": ["By Löwdin's projections, Bi1's p orbital along the axis of Vzz holds 0.56 electrons, and the two across it 0.58 each on average; Bi2's p orbital along the axis of Vzz holds 0.56 electrons, and the two across it 0.56 each on average; Bi3's p orbital along the axis of Vzz holds 0.58 electrons, and the two across it 0.57 each on average. These counts move charge from anions to cations, so they compare only between sites with like neighbours, and to about 0.03 electron. In our tests an imbalance of under 0.2 electron followed the gradient poorly.", "The remaining notes are on the crystal's structure and ground state.", "At its size, the gap in r²SCAN is typically 20 to 40% too narrow, by our tests, and can be under half the real one."]}, "run_times": {"this_property": ["r²SCAN single point with electric field gradients (30 atoms, 72 k-points, 800 eV cutoff): 30 s on 16 vCPUs (AMD EPYC).", "r²SCAN single point (30 atoms, 72 k-points): 18 s on 16 vCPUs (AMD EPYC).", "Together these used 13 vCPU-minutes."]}}